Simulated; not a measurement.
{"formula": "MnTiS4", "space_group": "P2/m", "property": "dielectric response", "method": {"name": "PBEsol+U (U = 3.9 eV on Mn) perturbation theory, at 0 K", "program": "dft", "known_error": "In our tests of PBEsol on magnetic insulators, nearly all with a U, the electronic permittivity was typically 17% above the measured one (17 crystals, whose mean errors ran from 5 to 40%), and the static one typically 15% off, mostly too high, and at worst by about 43% (19, many measured at room temperature), but no tested crystal was made of layers or chains."}, "notes": ["The remaining notes are on the crystal's structure and ground state.", "r²SCAN+rVV10 can choose the wrong magnetic order, or give one to a crystal that really has none."], "caution": "The crystal's structure or ground state is in some doubt; see the notes after the results.", "values": {"static_permittivity": null, "electronic_permittivity": null, "ionic_permittivity": null, "refractive_index": null, "principal_refractive_indices": null, "birefringence": null, "reflectance_below_the_gap": null, "electronic_polarisability_Å3_per_formula_unit": null, "static_permittivity_tensor": null, "electronic_permittivity_tensor": null, "born_charges_e": null, "infrared_active_frequencies_cm-1": null, "permittivity_that_each_adds": null, "other_optical_frequencies_cm-1": null, "highest_polar_longitudinal_frequency_cm-1": null}, "structure": {"cell": {"a": 5.794, "b": 3.376, "c": 6.183, "beta": 107.85}, "sites": [["Mn", "1a", 0, 0, 0], ["Ti", "1e", 0.5, 0.5, 0], ["S", "2m", 0.2486, 0, 0.7627], ["S", "2n", 0.2314, 0.5, 0.2312]], "relaxed_in": "r²SCAN+rVV10", "starting_structure": "a calculated one from the Alexandria database"}, "ground_state": {"method": "r²SCAN+rVV10", "program": "dft", "energy_above_hull_meV_per_atom": 32, "magnetic_order": "antiferromagnetic"}, "notes_on_the_results": {"notes": ["No permittivity is given. In r²SCAN+rVV10 the gap is under 0.3 eV, so the crystal was relaxed again in PBEsol+U, with a U of 3.9 eV on Mn. These results are for that crystal, and the structure that is given is the one from which it began. The new cell is 0.5% larger. In PBEsol+U the crystal has no gap, so it screens a steady field completely.", "The remaining notes are on the crystal's structure and ground state.", "Calculated moments can open a gap as narrow as this crystal's in one that is really a metal, as r²SCAN's do in TaSe₂, though a real gap may also be wider."]}, "run_times": {"this_property": ["r²SCAN+U+rVV10 single point, 12 runs (12 atoms, spin-polarised): from 13 s (24 k-points, light settings) to 34 s (40 k-points) on 4 vCPUs (Intel Xeon), summing to 4.6 min.", "r²SCAN+U+rVV10 search for the lowest filling of the orbitals, 2 runs (12 atoms, 12 k-points, spin-polarised, light settings): 24 to 30 s each on 4 vCPUs (Intel Xeon).", "r²SCAN+U+rVV10 relaxation, 3 runs (12 atoms, spin-polarised): from 18 s (84 k-points, 7 steps) to 41 s (378 k-points, 2 steps) on 16 vCPUs, summing to 97 s.", "PBEsol+U single point, 12 runs (12 atoms, spin-polarised): from 9 s (24 k-points, light settings) to 25 s (40 k-points) on 4 vCPUs (Intel Xeon), summing to 3.1 min.", "PBEsol+U search for the lowest filling of the orbitals, 2 runs (12 atoms, 12 k-points, spin-polarised, light settings): 7 to 28 s each on 4 vCPUs (Intel Xeon).", "PBEsol+U relaxation, 2 runs (12 atoms, spin-polarised): 15 s (168 k-points, 7 steps) and 23 s (378 k-points, 5 steps) on 16 vCPUs (AMD EPYC).", "PBEsol+U single point with band energies, 3 runs (12 atoms, 378 k-points, spin-polarised): from 12 s (bands at 20 k-points) to 21 s (bands at 288 k-points) on 16 vCPUs, summing to 53 s.", "Together these used 87 vCPU-minutes."]}}